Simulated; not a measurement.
{"series": "F atoms in place of O in amorphous In–Zn oxide (In:Zn = 1:3)", "what_changes": "the site, named by the metals about the O that was taken out", "about": "These values are gathered from the members' own records, and the series may have further members that aren't given here. A pair of members is compared in the methods that have both. The methods disagree on it if two put it in opposite orders, each by more than any stated margin, and it's otherwise too close to tell if one is within that margin. Signs are counted likewise. A percentage is null where the mean size is within the margin. Agreement between methods doesn't show that they're right.", "quantities": [{"quantity": "the formation energy at charge +1, in eV", "methods_and_checks": ["Plane-wave PAW DFT in our DFT code, in periodic amorphous cells of about 72 metal atoms that a learned potential quenched and r²SCAN relaxed. r²SCAN found the structures, and the hybrids are single points there. DD-PBE0 has 1/ε∞ of exact exchange, and HISS is a double range-separated hybrid. Each site is an O that was chosen at random, apart from its cell's others. \"HSE06, relaxed\" is no single point, but has each structure converged again in HSE06. At each charge DFT relaxed starting structures about the site. Where a first round of those gave a form of the wanted sort, with an even number of electrons, a learned potential proposed more. The lowest form of that sort was taken, which needn't be the lowest in the cell. Where hops were searched, it then settled, step by step, into any lower minimum that it reaches with its charge kept, either over less than 0.2 eV or, if that minimum is no hop away, by a way no higher than its lowest hop. The film wasn't annealed about it. At +1 it's the ion F⁻ at the chosen O's site, or within 2.5 Å of it. At −1, r²SCAN searched for a form that traps two further electrons on metals, of which one lies within 4.2 Å of that site or of the ion. Where there is none, or the level (+1/−1) lies over the conduction edge, it's a shallow donor as far as this search shows, and any such trap is at most metastable. Its starts had the ion at or beside its site, so that form and level are for an ion that has had no time to diffuse away. Parting into a neutral vacancy and a distant ion is often lower, and is estimated apart, where both were calculated. That adds the vacancy's formation energy to that of the added ion that is its cell's lowest in r²SCAN, with no interaction or barrier. Charge 0 wasn't searched, since all three traps of one electron that we tested gave it to the band in a larger cell. A formation energy has the Fermi level at the same method's conduction edge, counts F from ½F₂ and O from ½O₂ at rest, and has Kumagai and Oba's correction for a charge's images. A level (q/q′) is the Fermi level at which those charges' lowest forms tie. Unless they say otherwise, levels are counted from the same method's conduction edge in the perfect cell, with its atoms at rest, so a positive one is in the band. The valence edge is that cell's highest filled level, and a level under it means that the holes would rather be in the band. Two charges' forms may lie at different places, and what is calculated from both then includes the energy of that move. A site that has no such form, as one that traps nothing, has no value. At 30 sites of ten such defects in three compositions, r²SCAN's search was repeated with up to twice the starts and other random shakes. Of their 55 forms, 51 kept their energy within 0.05 eV. The other four differed by 0.3 to 0.5 eV (20 to 35% of r²SCAN's mean gap), two each way, so a search can miss a lower form. The two that fell were among the five traps beside F or Cl, so the level (+1/−1) may well be too high, there by 0.15 eV. In cells four times as large, relaxed again in r²SCAN at the lower cutoff and with no new search, 55 formation energies moved by 0.13 eV, and 39 levels by 0.12 (root mean squares; both about 9% of that gap). Those of charged added O, of two holes and of two trapped electrons moved by up to 0.5. At the same structures, 16 r²SCAN levels differed in VASP by 0.04 eV, and 47 formation energies by 0.08 (root mean squares; 3 and 6% of that gap). From each method's conduction edge, 27 two-electron levels of added O, and of N, F or Cl in an O's place, lay on average 0.60 eV higher in r²SCAN than in the RPA with G₀W₀'s edge, and 0.42 higher in HSE06 (20 and 14% of G₀W₀'s gap). DD-PBE0's and HISS's differed from the RPA's by 2 and 4% of it (root mean squares). No energy or level of this defect in an amorphous film was compared with a measurement, so those and their trends with composition are unchecked. In crystals, the enthalpies of making ZnF₂ and GaF₃ from their metals' oxides and F₂, with O₂ given off, were compared with measured ones, at 298 K and with r²SCAN's harmonic modes. HSE06's were 2.5% off (0.05 eV for each F; a root mean square), within our bar of 0.2 eV, r²SCAN's and DD-PBE0's 3%, and HISS's 6%. In crystalline In₂O₃ and ZnO, r²SCAN's search found no form that traps further electrons. That agrees with measured films of In₂O₃ and (Mg,Zn)O, in which F is a shallow donor, though most of their F gives no carrier. HSE06's gap of amorphous InGaZnO₄ is 21% under measured ones, and DD-PBE0's and HISS's are 8 to 9% over."], "members": [{"member": "cell 1, site 129 (In3Zn)", "note": "Its own metals are In2Zn. r²SCAN found no trap for further electrons at it.", "r²SCAN": -1.57, "HSE06": -1.33, "DD-PBE0": -1.03, "HISS": -0.95, "HSE06, relaxed": -1.31}, {"member": "cell 1, site 89 (InZn3)", "note": "Its own metals are InZn2. A form of it settled lower while its hops were searched.", "r²SCAN": -1.07, "HSE06": -0.75, "DD-PBE0": -0.44, "HISS": -0.23, "HSE06, relaxed": -0.72}, {"member": "cell 2, site 130 (InZn3)", "note": "Its own metals are InZn2. A form of it settled lower while its hops were searched.", "DD-PBE0": -0.86, "HISS": -0.9, "HSE06, relaxed": -1.13}, {"member": "cell 2, site 141 (InZn3)", "note": "r²SCAN found no trap for further electrons at it. A form of it settled lower while its hops were searched.", "r²SCAN": -0.78, "HSE06": -0.62, "DD-PBE0": -0.31, "HISS": -0.32, "HSE06, relaxed": -0.59}, {"member": "cell 3, site 134 (InZn3)", "note": "Its own metals are InZn2. A form of it settled lower while its hops were searched.", "r²SCAN": -1.69, "HSE06": -1.62, "HISS": -1.59, "HSE06, relaxed": -1.59}, {"member": "cell 3, site 77 (In2Zn2)", "note": "Its own metals are InZn2. r²SCAN found no trap for further electrons at it.", "r²SCAN": -1.44, "HSE06": -1.27, "HISS": -1.01, "HSE06, relaxed": -1.24}, {"member": "cell 4, site 100 (InZn3)", "note": "Its own metals are InZn2.", "r²SCAN": -1.2, "HSE06": -1.02, "DD-PBE0": -0.71, "HISS": -0.72, "HSE06, relaxed": -1.0}, {"member": "cell 4, site 120 (In2Zn2)", "note": "Its own metals are In2Zn. A form of it settled lower while its hops were searched.", "r²SCAN": -1.51, "HSE06": -1.38, "DD-PBE0": -1.07, "HISS": -1.15, "HSE06, relaxed": -1.35}, {"member": "cell 5, site 138 (In3Zn)", "note": "Its own metals are In2.", "r²SCAN": -1.67, "HSE06": -1.39, "HISS": -1.09, "HSE06, relaxed": -1.38}, {"member": "cell 5, site 72 (Zn4)", "note": "r²SCAN found no trap for further electrons at it.", "r²SCAN": -1.18, "HSE06": -0.96, "DD-PBE0": -0.65, "HISS": -0.6, "HSE06, relaxed": -0.93}, {"member": "cell 6, site 104 (Zn4)", "note": "Its own metals are Zn3.", "r²SCAN": -1.72, "HSE06": -1.63, "HISS": -1.41, "HSE06, relaxed": -1.6}, {"member": "cell 6, site 146 (InZn3)", "note": "Its own metals are InZn2. A form of it settled lower while its hops were searched.", "r²SCAN": -1.57, "HSE06": -1.31, "DD-PBE0": -1.0, "HISS": -0.9}, {"member": "cell 7, site 129 (InZn3)", "r²SCAN": -1.46, "HSE06": -1.22, "DD-PBE0": -0.92, "HSE06, relaxed": -1.19}, {"member": "cell 7, site 131 (InZn3)", "note": "Its own metals are InZn2. r²SCAN found no trap for further electrons at it.", "r²SCAN": -1.71, "HSE06": -1.55, "DD-PBE0": -1.24, "HISS": -1.35, "HSE06, relaxed": -1.51}]}, {"quantity": "the Fermi level at which the ion at charge +1 would take two electrons and part into a neutral vacancy and a distant ion, from the conduction edge, in eV", "methods_and_checks": ["Plane-wave PAW DFT in our DFT code, in periodic amorphous cells of about 72 metal atoms that a learned potential quenched and r²SCAN relaxed. r²SCAN found the structures, and the hybrids are single points there. DD-PBE0 has 1/ε∞ of exact exchange, and HISS is a double range-separated hybrid. Each site is an O that was chosen at random, apart from its cell's others. \"HSE06, relaxed\" is no single point, but has each structure converged again in HSE06. At each charge DFT relaxed starting structures about the site. Where a first round of those gave a form of the wanted sort, with an even number of electrons, a learned potential proposed more. The lowest form of that sort was taken, which needn't be the lowest in the cell. Where hops were searched, it then settled, step by step, into any lower minimum that it reaches with its charge kept, either over less than 0.2 eV or, if that minimum is no hop away, by a way no higher than its lowest hop. The film wasn't annealed about it. At +1 it's the ion F⁻ at the chosen O's site, or within 2.5 Å of it. At −1, r²SCAN searched for a form that traps two further electrons on metals, of which one lies within 4.2 Å of that site or of the ion. Where there is none, or the level (+1/−1) lies over the conduction edge, it's a shallow donor as far as this search shows, and any such trap is at most metastable. Its starts had the ion at or beside its site, so that form and level are for an ion that has had no time to diffuse away. Parting into a neutral vacancy and a distant ion is often lower, and is estimated apart, where both were calculated. That adds the vacancy's formation energy to that of the added ion that is its cell's lowest in r²SCAN, with no interaction or barrier. Charge 0 wasn't searched, since all three traps of one electron that we tested gave it to the band in a larger cell. A formation energy has the Fermi level at the same method's conduction edge, counts F from ½F₂ and O from ½O₂ at rest, and has Kumagai and Oba's correction for a charge's images. A level (q/q′) is the Fermi level at which those charges' lowest forms tie. Unless they say otherwise, levels are counted from the same method's conduction edge in the perfect cell, with its atoms at rest, so a positive one is in the band. The valence edge is that cell's highest filled level, and a level under it means that the holes would rather be in the band. Two charges' forms may lie at different places, and what is calculated from both then includes the energy of that move. A site that has no such form, as one that traps nothing, has no value. At 30 sites of ten such defects in three compositions, r²SCAN's search was repeated with up to twice the starts and other random shakes. Of their 55 forms, 51 kept their energy within 0.05 eV. The other four differed by 0.3 to 0.5 eV (20 to 35% of r²SCAN's mean gap), two each way, so a search can miss a lower form. The two that fell were among the five traps beside F or Cl, so the level (+1/−1) may well be too high, there by 0.15 eV. In cells four times as large, relaxed again in r²SCAN at the lower cutoff and with no new search, 55 formation energies moved by 0.13 eV, and 39 levels by 0.12 (root mean squares; both about 9% of that gap). Those of charged added O, of two holes and of two trapped electrons moved by up to 0.5. At the same structures, 16 r²SCAN levels differed in VASP by 0.04 eV, and 47 formation energies by 0.08 (root mean squares; 3 and 6% of that gap). From each method's conduction edge, 27 two-electron levels of added O, and of N, F or Cl in an O's place, lay on average 0.60 eV higher in r²SCAN than in the RPA with G₀W₀'s edge, and 0.42 higher in HSE06 (20 and 14% of G₀W₀'s gap). DD-PBE0's and HISS's differed from the RPA's by 2 and 4% of it (root mean squares). No energy or level of this defect in an amorphous film was compared with a measurement, so those and their trends with composition are unchecked. In crystals, the enthalpies of making ZnF₂ and GaF₃ from their metals' oxides and F₂, with O₂ given off, were compared with measured ones, at 298 K and with r²SCAN's harmonic modes. HSE06's were 2.5% off (0.05 eV for each F; a root mean square), within our bar of 0.2 eV, r²SCAN's and DD-PBE0's 3%, and HISS's 6%. In crystalline In₂O₃ and ZnO, r²SCAN's search found no form that traps further electrons. That agrees with measured films of In₂O₃ and (Mg,Zn)O, in which F is a shallow donor, though most of their F gives no carrier. HSE06's gap of amorphous InGaZnO₄ is 21% under measured ones, and DD-PBE0's and HISS's are 8 to 9% over."], "members": [{"member": "cell 1, site 129 (In3Zn)", "note": "The bare vacancy is shallow in r²SCAN.", "r²SCAN": 1.2, "HSE06": 1.01, "DD-PBE0": 0.71, "HISS": 0.78, "HSE06, relaxed": 0.98}, {"member": "cell 1, site 89 (InZn3)", "note": "A form of it settled lower while its hops were searched.", "r²SCAN": 0.95, "HSE06": 0.73, "DD-PBE0": 0.43, "HISS": 0.41}, {"member": "cell 2, site 130 (InZn3)", "note": "A form of it settled lower while its hops were searched.", "r²SCAN": 0.78, "HSE06": 0.58, "DD-PBE0": 0.27, "HISS": 0.28, "HSE06, relaxed": 0.55}, {"member": "cell 2, site 141 (InZn3)", "note": "A form of it settled lower while its hops were searched.", "r²SCAN": 0.93, "DD-PBE0": 0.45, "HISS": 0.41, "HSE06, relaxed": 0.73}, {"member": "cell 3, site 77 (In2Zn2)", "note": "The bare vacancy is shallow in r²SCAN.", "r²SCAN": 1.0, "HSE06": 0.83, "DD-PBE0": 0.53, "HISS": 0.57, "HSE06, relaxed": 0.81}, {"member": "cell 4, site 100 (InZn3)", "note": "The bare vacancy is shallow in r²SCAN.", "r²SCAN": 1.16, "HSE06": 0.99, "DD-PBE0": 0.69}, {"member": "cell 4, site 120 (In2Zn2)", "note": "A form of it settled lower while its hops were searched. The bare vacancy is shallow in r²SCAN.", "r²SCAN": 1.09, "HSE06": 0.92, "DD-PBE0": 0.62, "HISS": 0.72, "HSE06, relaxed": 0.89}, {"member": "cell 5, site 138 (In3Zn)", "note": "The bare vacancy is shallow in r²SCAN.", "r²SCAN": 0.75, "HSE06": 0.58, "DD-PBE0": 0.27, "HISS": 0.36, "HSE06, relaxed": 0.56}, {"member": "cell 5, site 72 (Zn4)", "r²SCAN": 1.19, "HSE06": 1.02, "DD-PBE0": 0.71, "HSE06, relaxed": 1.0}, {"member": "cell 6, site 104 (Zn4)", "note": "The bare vacancy is shallow in r²SCAN.", "r²SCAN": 0.94, "HSE06": 0.92, "DD-PBE0": 0.61, "HISS": 0.89, "HSE06, relaxed": 0.89}, {"member": "cell 6, site 146 (InZn3)", "note": "A form of it settled lower while its hops were searched.", "r²SCAN": 1.2, "HSE06": 1.03, "DD-PBE0": 0.72, "HSE06, relaxed": 1.01}, {"member": "cell 7, site 131 (InZn3)", "note": "The bare vacancy is shallow in r²SCAN.", "r²SCAN": 1.07, "DD-PBE0": 0.58, "HISS": 0.62}]}, {"quantity": "the energy of filling the same site's vacancy from ½F₂, from charge 0 to +1, with electrons at the conduction edge, in eV", "methods_and_checks": ["Plane-wave PAW DFT in our DFT code, in periodic amorphous cells of about 72 metal atoms that a learned potential quenched and r²SCAN relaxed. r²SCAN found the structures, and the hybrids are single points there. DD-PBE0 has 1/ε∞ of exact exchange, and HISS is a double range-separated hybrid. Each site is an O that was chosen at random, apart from its cell's others. \"HSE06, relaxed\" is no single point, but has each structure converged again in HSE06. At each charge DFT relaxed starting structures about the site. Where a first round of those gave a form of the wanted sort, with an even number of electrons, a learned potential proposed more. The lowest form of that sort was taken, which needn't be the lowest in the cell. Where hops were searched, it then settled, step by step, into any lower minimum that it reaches with its charge kept, either over less than 0.2 eV or, if that minimum is no hop away, by a way no higher than its lowest hop. The film wasn't annealed about it. At +1 it's the ion F⁻ at the chosen O's site, or within 2.5 Å of it. At −1, r²SCAN searched for a form that traps two further electrons on metals, of which one lies within 4.2 Å of that site or of the ion. Where there is none, or the level (+1/−1) lies over the conduction edge, it's a shallow donor as far as this search shows, and any such trap is at most metastable. Its starts had the ion at or beside its site, so that form and level are for an ion that has had no time to diffuse away. Parting into a neutral vacancy and a distant ion is often lower, and is estimated apart, where both were calculated. That adds the vacancy's formation energy to that of the added ion that is its cell's lowest in r²SCAN, with no interaction or barrier. Charge 0 wasn't searched, since all three traps of one electron that we tested gave it to the band in a larger cell. A formation energy has the Fermi level at the same method's conduction edge, counts F from ½F₂ and O from ½O₂ at rest, and has Kumagai and Oba's correction for a charge's images. A level (q/q′) is the Fermi level at which those charges' lowest forms tie. Unless they say otherwise, levels are counted from the same method's conduction edge in the perfect cell, with its atoms at rest, so a positive one is in the band. The valence edge is that cell's highest filled level, and a level under it means that the holes would rather be in the band. Two charges' forms may lie at different places, and what is calculated from both then includes the energy of that move. A site that has no such form, as one that traps nothing, has no value. At 30 sites of ten such defects in three compositions, r²SCAN's search was repeated with up to twice the starts and other random shakes. Of their 55 forms, 51 kept their energy within 0.05 eV. The other four differed by 0.3 to 0.5 eV (20 to 35% of r²SCAN's mean gap), two each way, so a search can miss a lower form. The two that fell were among the five traps beside F or Cl, so the level (+1/−1) may well be too high, there by 0.15 eV. In cells four times as large, relaxed again in r²SCAN at the lower cutoff and with no new search, 55 formation energies moved by 0.13 eV, and 39 levels by 0.12 (root mean squares; both about 9% of that gap). Those of charged added O, of two holes and of two trapped electrons moved by up to 0.5. At the same structures, 16 r²SCAN levels differed in VASP by 0.04 eV, and 47 formation energies by 0.08 (root mean squares; 3 and 6% of that gap). From each method's conduction edge, 27 two-electron levels of added O, and of N, F or Cl in an O's place, lay on average 0.60 eV higher in r²SCAN than in the RPA with G₀W₀'s edge, and 0.42 higher in HSE06 (20 and 14% of G₀W₀'s gap). DD-PBE0's and HISS's differed from the RPA's by 2 and 4% of it (root mean squares). No energy or level of this defect in an amorphous film was compared with a measurement, so those and their trends with composition are unchecked. In crystals, the enthalpies of making ZnF₂ and GaF₃ from their metals' oxides and F₂, with O₂ given off, were compared with measured ones, at 298 K and with r²SCAN's harmonic modes. HSE06's were 2.5% off (0.05 eV for each F; a root mean square), within our bar of 0.2 eV, r²SCAN's and DD-PBE0's 3%, and HISS's 6%. In crystalline In₂O₃ and ZnO, r²SCAN's search found no form that traps further electrons. That agrees with measured films of In₂O₃ and (Mg,Zn)O, in which F is a shallow donor, though most of their F gives no carrier. HSE06's gap of amorphous InGaZnO₄ is 21% under measured ones, and DD-PBE0's and HISS's are 8 to 9% over."], "members": [{"member": "cell 1, site 129 (In3Zn)", "note": "The bare vacancy is shallow in r²SCAN.", "r²SCAN": -5.04, "HSE06": -4.63, "DD-PBE0": -4.36, "HISS": -4.87, "HSE06, relaxed": -4.59}, {"member": "cell 1, site 89 (InZn3)", "r²SCAN": -4.53, "HSE06": -4.07, "DD-PBE0": -3.78, "HISS": -4.13}, {"member": "cell 2, site 130 (InZn3)", "r²SCAN": -4.64, "HSE06": -4.26, "DD-PBE0": -3.98, "HISS": -4.51, "HSE06, relaxed": -4.23}, {"member": "cell 2, site 141 (InZn3)", "r²SCAN": -4.95, "HSE06": -4.63, "DD-PBE0": -4.34, "HISS": -4.78, "HSE06, relaxed": -4.6}, {"member": "cell 3, site 77 (In2Zn2)", "note": "The bare vacancy is shallow in r²SCAN.", "r²SCAN": -4.85, "HSE06": -4.48, "DD-PBE0": -4.2, "HISS": -4.65, "HSE06, relaxed": -4.44}, {"member": "cell 4, site 100 (InZn3)", "note": "The bare vacancy is shallow in r²SCAN.", "r²SCAN": -5.25, "HSE06": -4.87, "DD-PBE0": -4.58, "HISS": -5.02, "HSE06, relaxed": -4.84}, {"member": "cell 4, site 120 (In2Zn2)", "note": "The bare vacancy is shallow in r²SCAN.", "r²SCAN": -5.12, "HSE06": -4.72, "DD-PBE0": -4.44, "HISS": -4.95, "HSE06, relaxed": -4.68}, {"member": "cell 5, site 138 (In3Zn)", "note": "The bare vacancy is shallow in r²SCAN.", "r²SCAN": -4.39, "HSE06": -3.98, "DD-PBE0": -3.7, "HISS": -4.14, "HSE06, relaxed": -3.96}, {"member": "cell 5, site 72 (Zn4)", "r²SCAN": -5.26, "HSE06": -4.87, "DD-PBE0": -4.58, "HISS": -4.94, "HSE06, relaxed": -4.84}, {"member": "cell 6, site 104 (Zn4)", "note": "The bare vacancy is shallow in r²SCAN.", "r²SCAN": -4.95, "HSE06": -4.84, "DD-PBE0": -4.56, "HISS": -5.36, "HSE06, relaxed": -4.81}, {"member": "cell 6, site 146 (InZn3)", "r²SCAN": -5.48, "HSE06": -5.06, "DD-PBE0": -4.77, "HISS": -5.11, "HSE06, relaxed": -5.04}, {"member": "cell 7, site 131 (InZn3)", "note": "The bare vacancy is shallow in r²SCAN.", "r²SCAN": -4.94, "HSE06": -4.59, "DD-PBE0": -4.31, "HISS": -4.78, "HSE06, relaxed": -4.55}], "agreement": {"margin": 0.05, "all methods": {"on_each_member's_sign": {"agree": 12, "disagree": 0}, "on_each_pair's_order": {"agree": 53, "disagree": 5, "too_close_to_tell": 8}}, "HSE06 against r²SCAN": {"on_each_member's_sign": {"agree": 12, "disagree": 0}, "on_each_pair's_order": {"agree": 56, "disagree": 2, "too_close_to_tell": 8}, "mean_difference": 0.367, "mean_absolute_difference_as_percent_of_the_mean_size": 7.4, "mean_absolute_difference_in_changes_between_members_as_percent_of_their_mean_size": 22.2}, "DD-PBE0 against r²SCAN": {"on_each_member's_sign": {"agree": 12, "disagree": 0}, "on_each_pair's_order": {"agree": 56, "disagree": 2, "too_close_to_tell": 8}, "mean_difference": 0.65, "mean_absolute_difference_as_percent_of_the_mean_size": 13.1, "mean_absolute_difference_in_changes_between_members_as_percent_of_their_mean_size": 22.5}, "HISS against r²SCAN": {"on_each_member's_sign": {"agree": 12, "disagree": 0}, "on_each_pair's_order": {"agree": 55, "disagree": 5, "too_close_to_tell": 6}, "mean_difference": 0.18, "mean_absolute_difference_as_percent_of_the_mean_size": 5.0, "mean_absolute_difference_in_changes_between_members_as_percent_of_their_mean_size": 52.3}, "HSE06, relaxed against r²SCAN": {"on_each_member's_sign": {"agree": 11, "disagree": 0}, "on_each_pair's_order": {"agree": 45, "disagree": 2, "too_close_to_tell": 8}, "mean_difference": 0.39, "mean_absolute_difference_as_percent_of_the_mean_size": 7.8, "mean_absolute_difference_in_changes_between_members_as_percent_of_their_mean_size": 22.0}}}, {"quantity": "the energy of filling the same site's vacancy from ½F₂, from charge +2 to +1, with electrons at the conduction edge, in eV", "methods_and_checks": ["Plane-wave PAW DFT in our DFT code, in periodic amorphous cells of about 72 metal atoms that a learned potential quenched and r²SCAN relaxed. r²SCAN found the structures, and the hybrids are single points there. DD-PBE0 has 1/ε∞ of exact exchange, and HISS is a double range-separated hybrid. Each site is an O that was chosen at random, apart from its cell's others. \"HSE06, relaxed\" is no single point, but has each structure converged again in HSE06. At each charge DFT relaxed starting structures about the site. Where a first round of those gave a form of the wanted sort, with an even number of electrons, a learned potential proposed more. The lowest form of that sort was taken, which needn't be the lowest in the cell. Where hops were searched, it then settled, step by step, into any lower minimum that it reaches with its charge kept, either over less than 0.2 eV or, if that minimum is no hop away, by a way no higher than its lowest hop. The film wasn't annealed about it. At +1 it's the ion F⁻ at the chosen O's site, or within 2.5 Å of it. At −1, r²SCAN searched for a form that traps two further electrons on metals, of which one lies within 4.2 Å of that site or of the ion. Where there is none, or the level (+1/−1) lies over the conduction edge, it's a shallow donor as far as this search shows, and any such trap is at most metastable. Its starts had the ion at or beside its site, so that form and level are for an ion that has had no time to diffuse away. Parting into a neutral vacancy and a distant ion is often lower, and is estimated apart, where both were calculated. That adds the vacancy's formation energy to that of the added ion that is its cell's lowest in r²SCAN, with no interaction or barrier. Charge 0 wasn't searched, since all three traps of one electron that we tested gave it to the band in a larger cell. A formation energy has the Fermi level at the same method's conduction edge, counts F from ½F₂ and O from ½O₂ at rest, and has Kumagai and Oba's correction for a charge's images. A level (q/q′) is the Fermi level at which those charges' lowest forms tie. Unless they say otherwise, levels are counted from the same method's conduction edge in the perfect cell, with its atoms at rest, so a positive one is in the band. The valence edge is that cell's highest filled level, and a level under it means that the holes would rather be in the band. Two charges' forms may lie at different places, and what is calculated from both then includes the energy of that move. A site that has no such form, as one that traps nothing, has no value. At 30 sites of ten such defects in three compositions, r²SCAN's search was repeated with up to twice the starts and other random shakes. Of their 55 forms, 51 kept their energy within 0.05 eV. The other four differed by 0.3 to 0.5 eV (20 to 35% of r²SCAN's mean gap), two each way, so a search can miss a lower form. The two that fell were among the five traps beside F or Cl, so the level (+1/−1) may well be too high, there by 0.15 eV. In cells four times as large, relaxed again in r²SCAN at the lower cutoff and with no new search, 55 formation energies moved by 0.13 eV, and 39 levels by 0.12 (root mean squares; both about 9% of that gap). Those of charged added O, of two holes and of two trapped electrons moved by up to 0.5. At the same structures, 16 r²SCAN levels differed in VASP by 0.04 eV, and 47 formation energies by 0.08 (root mean squares; 3 and 6% of that gap). From each method's conduction edge, 27 two-electron levels of added O, and of N, F or Cl in an O's place, lay on average 0.60 eV higher in r²SCAN than in the RPA with G₀W₀'s edge, and 0.42 higher in HSE06 (20 and 14% of G₀W₀'s gap). DD-PBE0's and HISS's differed from the RPA's by 2 and 4% of it (root mean squares). No energy or level of this defect in an amorphous film was compared with a measurement, so those and their trends with composition are unchecked. In crystals, the enthalpies of making ZnF₂ and GaF₃ from their metals' oxides and F₂, with O₂ given off, were compared with measured ones, at 298 K and with r²SCAN's harmonic modes. HSE06's were 2.5% off (0.05 eV for each F; a root mean square), within our bar of 0.2 eV, r²SCAN's and DD-PBE0's 3%, and HISS's 6%. In crystalline In₂O₃ and ZnO, r²SCAN's search found no form that traps further electrons. That agrees with measured films of In₂O₃ and (Mg,Zn)O, in which F is a shallow donor, though most of their F gives no carrier. HSE06's gap of amorphous InGaZnO₄ is 21% under measured ones, and DD-PBE0's and HISS's are 8 to 9% over."], "members": [{"member": "cell 1, site 129 (In3Zn)", "r²SCAN": -3.76, "HSE06": -3.7, "DD-PBE0": -4.04, "HISS": -4.43, "HSE06, relaxed": -3.73}, {"member": "cell 1, site 89 (InZn3)", "r²SCAN": -4.29, "HSE06": -4.35, "DD-PBE0": -4.68, "HISS": -5.13, "HSE06, relaxed": -4.36}, {"member": "cell 2, site 130 (InZn3)", "r²SCAN": -4.63, "HSE06": -4.7, "DD-PBE0": -5.03, "HISS": -5.42, "HSE06, relaxed": -4.72}, {"member": "cell 2, site 141 (InZn3)", "r²SCAN": -5.41, "HSE06": -5.57, "DD-PBE0": -5.91, "HISS": -6.48}, {"member": "cell 3, site 77 (In2Zn2)", "r²SCAN": -4.32, "HSE06": -4.35, "DD-PBE0": -4.68, "HISS": -5.09, "HSE06, relaxed": -4.35}, {"member": "cell 4, site 100 (InZn3)", "r²SCAN": -4.42, "HSE06": -4.39, "DD-PBE0": -4.73, "HISS": -5.14, "HSE06, relaxed": -4.42}, {"member": "cell 4, site 120 (In2Zn2)", "r²SCAN": -4.45, "HSE06": -4.45, "DD-PBE0": -4.79, "HISS": -5.2, "HSE06, relaxed": -4.44}, {"member": "cell 5, site 138 (In3Zn)", "r²SCAN": -3.43, "HSE06": -3.48, "DD-PBE0": -3.81, "HISS": -4.24, "HSE06, relaxed": -3.47}, {"member": "cell 5, site 72 (Zn4)", "r²SCAN": -4.8, "HSE06": -4.89, "DD-PBE0": -5.21, "HISS": -5.58, "HSE06, relaxed": -4.9}, {"member": "cell 6, site 104 (Zn4)", "r²SCAN": -3.85, "HSE06": -4.12, "DD-PBE0": -4.45, "HISS": -5.32, "HSE06, relaxed": -4.11}, {"member": "cell 6, site 146 (InZn3)", "r²SCAN": -4.36, "HSE06": -4.35, "DD-PBE0": -4.69, "HISS": -5.16, "HSE06, relaxed": -4.36}, {"member": "cell 7, site 131 (InZn3)", "r²SCAN": -3.9, "HSE06": -3.95, "DD-PBE0": -4.28, "HISS": -4.71, "HSE06, relaxed": -3.96}], "agreement": {"margin": 0.05, "all methods": {"on_each_member's_sign": {"agree": 12, "disagree": 0}, "on_each_pair's_order": {"agree": 52, "disagree": 5, "too_close_to_tell": 9}}, "HSE06 against r²SCAN": {"on_each_member's_sign": {"agree": 12, "disagree": 0}, "on_each_pair's_order": {"agree": 58, "disagree": 0, "too_close_to_tell": 8}, "mean_difference": -0.0567, "mean_absolute_difference_as_percent_of_the_mean_size": 1.7, "mean_absolute_difference_in_changes_between_members_as_percent_of_their_mean_size": 16.3}, "DD-PBE0 against r²SCAN": {"on_each_member's_sign": {"agree": 12, "disagree": 0}, "on_each_pair's_order": {"agree": 58, "disagree": 0, "too_close_to_tell": 8}, "mean_difference": -0.39, "mean_absolute_difference_as_percent_of_the_mean_size": 9.1, "mean_absolute_difference_in_changes_between_members_as_percent_of_their_mean_size": 15.5}, "HISS against r²SCAN": {"on_each_member's_sign": {"agree": 12, "disagree": 0}, "on_each_pair's_order": {"agree": 52, "disagree": 5, "too_close_to_tell": 9}, "mean_difference": -0.857, "mean_absolute_difference_as_percent_of_the_mean_size": 19.9, "mean_absolute_difference_in_changes_between_members_as_percent_of_their_mean_size": 32.4}, "HSE06, relaxed against r²SCAN": {"on_each_member's_sign": {"agree": 11, "disagree": 0}, "on_each_pair's_order": {"agree": 50, "disagree": 0, "too_close_to_tell": 5}, "mean_difference": -0.0555, "mean_absolute_difference_as_percent_of_the_mean_size": 1.5, "mean_absolute_difference_in_changes_between_members_as_percent_of_their_mean_size": 17.6}}}, {"quantity": "the level (+1/−1) from the conduction edge, in eV", "methods_and_checks": ["Plane-wave PAW DFT in our DFT code, in periodic amorphous cells of about 72 metal atoms that a learned potential quenched and r²SCAN relaxed. r²SCAN found the structures, and the hybrids are single points there. DD-PBE0 has 1/ε∞ of exact exchange, and HISS is a double range-separated hybrid. Each site is an O that was chosen at random, apart from its cell's others. \"HSE06, relaxed\" is no single point, but has each structure converged again in HSE06. At each charge DFT relaxed starting structures about the site. Where a first round of those gave a form of the wanted sort, with an even number of electrons, a learned potential proposed more. The lowest form of that sort was taken, which needn't be the lowest in the cell. Where hops were searched, it then settled, step by step, into any lower minimum that it reaches with its charge kept, either over less than 0.2 eV or, if that minimum is no hop away, by a way no higher than its lowest hop. The film wasn't annealed about it. At +1 it's the ion F⁻ at the chosen O's site, or within 2.5 Å of it. At −1, r²SCAN searched for a form that traps two further electrons on metals, of which one lies within 4.2 Å of that site or of the ion. Where there is none, or the level (+1/−1) lies over the conduction edge, it's a shallow donor as far as this search shows, and any such trap is at most metastable. Its starts had the ion at or beside its site, so that form and level are for an ion that has had no time to diffuse away. Parting into a neutral vacancy and a distant ion is often lower, and is estimated apart, where both were calculated. That adds the vacancy's formation energy to that of the added ion that is its cell's lowest in r²SCAN, with no interaction or barrier. Charge 0 wasn't searched, since all three traps of one electron that we tested gave it to the band in a larger cell. A formation energy has the Fermi level at the same method's conduction edge, counts F from ½F₂ and O from ½O₂ at rest, and has Kumagai and Oba's correction for a charge's images. A level (q/q′) is the Fermi level at which those charges' lowest forms tie. Unless they say otherwise, levels are counted from the same method's conduction edge in the perfect cell, with its atoms at rest, so a positive one is in the band. The valence edge is that cell's highest filled level, and a level under it means that the holes would rather be in the band. Two charges' forms may lie at different places, and what is calculated from both then includes the energy of that move. A site that has no such form, as one that traps nothing, has no value. At 30 sites of ten such defects in three compositions, r²SCAN's search was repeated with up to twice the starts and other random shakes. Of their 55 forms, 51 kept their energy within 0.05 eV. The other four differed by 0.3 to 0.5 eV (20 to 35% of r²SCAN's mean gap), two each way, so a search can miss a lower form. The two that fell were among the five traps beside F or Cl, so the level (+1/−1) may well be too high, there by 0.15 eV. In cells four times as large, relaxed again in r²SCAN at the lower cutoff and with no new search, 55 formation energies moved by 0.13 eV, and 39 levels by 0.12 (root mean squares; both about 9% of that gap). Those of charged added O, of two holes and of two trapped electrons moved by up to 0.5. At the same structures, 16 r²SCAN levels differed in VASP by 0.04 eV, and 47 formation energies by 0.08 (root mean squares; 3 and 6% of that gap). From each method's conduction edge, 27 two-electron levels of added O, and of N, F or Cl in an O's place, lay on average 0.60 eV higher in r²SCAN than in the RPA with G₀W₀'s edge, and 0.42 higher in HSE06 (20 and 14% of G₀W₀'s gap). DD-PBE0's and HISS's differed from the RPA's by 2 and 4% of it (root mean squares). No energy or level of this defect in an amorphous film was compared with a measurement, so those and their trends with composition are unchecked. In crystals, the enthalpies of making ZnF₂ and GaF₃ from their metals' oxides and F₂, with O₂ given off, were compared with measured ones, at 298 K and with r²SCAN's harmonic modes. HSE06's were 2.5% off (0.05 eV for each F; a root mean square), within our bar of 0.2 eV, r²SCAN's and DD-PBE0's 3%, and HISS's 6%. In crystalline In₂O₃ and ZnO, r²SCAN's search found no form that traps further electrons. That agrees with measured films of In₂O₃ and (Mg,Zn)O, in which F is a shallow donor, though most of their F gives no carrier. HSE06's gap of amorphous InGaZnO₄ is 21% under measured ones, and DD-PBE0's and HISS's are 8 to 9% over."], "members": [{"member": "cell 1, site 129 (In3Zn)", "note": "r²SCAN found no trap at it."}, {"member": "cell 1, site 89 (InZn3)", "note": "A form of it settled lower while its hops were searched. One of its forms is shallow in r²SCAN.", "HSE06": 0.8, "DD-PBE0": 0.5}, {"member": "cell 2, site 130 (InZn3)", "note": "A form of it settled lower while its hops were searched. One of its forms is shallow in r²SCAN.", "HSE06": 1.61, "HSE06, relaxed": 1.58}, {"member": "cell 2, site 141 (InZn3)", "note": "r²SCAN found no trap at it."}, {"member": "cell 3, site 134 (InZn3)", "note": "A form of it settled lower while its hops were searched. One of its forms is shallow in r²SCAN.", "HSE06": 0.98, "DD-PBE0": 0.69, "HISS": 0.91, "HSE06, relaxed": 0.95}, {"member": "cell 3, site 77 (In2Zn2)", "note": "r²SCAN found no trap at it."}, {"member": "cell 4, site 100 (InZn3)", "note": "One of its forms is shallow in r²SCAN.", "r²SCAN": 2.0, "HSE06": 1.83, "HISS": 1.62, "HSE06, relaxed": 1.79}, {"member": "cell 4, site 120 (In2Zn2)", "note": "A form of it settled lower while its hops were searched. One of its forms is shallow in r²SCAN.", "HSE06": 1.11, "DD-PBE0": 0.8, "HISS": 0.92}, {"member": "cell 5, site 138 (In3Zn)", "note": "One of its forms is shallow in r²SCAN.", "DD-PBE0": 1.47, "HISS": 1.5}, {"member": "cell 5, site 72 (Zn4)", "note": "r²SCAN found no trap at it."}, {"member": "cell 6, site 104 (Zn4)", "note": "One of its forms is shallow in r²SCAN.", "HSE06": 1.36, "DD-PBE0": 1.06, "HISS": 1.2, "HSE06, relaxed": 1.33}, {"member": "cell 6, site 146 (InZn3)", "note": "A form of it settled lower while its hops were searched. One of its forms is shallow in r²SCAN.", "HSE06": 0.96, "DD-PBE0": 0.66, "HISS": 0.73, "HSE06, relaxed": 0.94}, {"member": "cell 7, site 129 (InZn3)", "note": "One of its forms is shallow in r²SCAN.", "HSE06": 1.57, "DD-PBE0": 1.26, "HISS": 1.33, "HSE06, relaxed": 1.53}, {"member": "cell 7, site 131 (InZn3)", "note": "r²SCAN found no trap at it."}]}, {"quantity": "the barrier of the lowest hop found at charge +1 (F moves to another place), in eV", "methods_and_checks": ["Plane-wave PAW DFT in our DFT code, in periodic amorphous cells of about 72 metal atoms that a learned potential quenched and r²SCAN relaxed. r²SCAN found the structures, and the hybrids are single points there. DD-PBE0 has 1/ε∞ of exact exchange, and HISS is a double range-separated hybrid. Each site is an O that was chosen at random, apart from its cell's others. \"HSE06, relaxed\" is no single point, but has each structure converged again in HSE06. At each charge DFT relaxed starting structures about the site. Where a first round of those gave a form of the wanted sort, with an even number of electrons, a learned potential proposed more. The lowest form of that sort was taken, which needn't be the lowest in the cell. Where hops were searched, it then settled, step by step, into any lower minimum that it reaches with its charge kept, either over less than 0.2 eV or, if that minimum is no hop away, by a way no higher than its lowest hop. The film wasn't annealed about it. At +1 it's the ion F⁻ at the chosen O's site, or within 2.5 Å of it. At −1, r²SCAN searched for a form that traps two further electrons on metals, of which one lies within 4.2 Å of that site or of the ion. Where there is none, or the level (+1/−1) lies over the conduction edge, it's a shallow donor as far as this search shows, and any such trap is at most metastable. Its starts had the ion at or beside its site, so that form and level are for an ion that has had no time to diffuse away. Parting into a neutral vacancy and a distant ion is often lower, and is estimated apart, where both were calculated. That adds the vacancy's formation energy to that of the added ion that is its cell's lowest in r²SCAN, with no interaction or barrier. Charge 0 wasn't searched, since all three traps of one electron that we tested gave it to the band in a larger cell. A hop moves the defect by over 1.5 Å, or changes which anions are bonded to each other. It keeps its charge all the way, and in r²SCAN has a barrier back of at least 0.15 eV. Ways on which the charge leaves for a band weren't aimed at, and don't count. A move of under 2.5 Å counts only if the ion both loses a metal and gains one. Changing places with an O was hardly searched. A hop may only cross the void that it's in, and leaving that can take several times as much, so the lowest doesn't show how mobile it is. Its hops were aimed at places between the film's atoms. Most leave its own site vacant, though an O may move in. Those by way of a second vacancy, which may be far lower, weren't searched. A hop's barrier is r²SCAN's highest saddle over the start, with no zero-point energy or correction for images. Where it has several, those within 0.1 eV of that one were tested too, and some lower ones, as where its prefactor is large. Its rate adds the waiting time over any of them that lengthens the wait by a quarter or more in some method. An untested one may still be the slowest. A rate is along that one way, and counts no time in any minimum but the start. A hop's end may fall further. A single hop may be undone, so these aren't the activation energies of diffusion. A hop is a site's lowest of its sort in r²SCAN, even where the defect would sooner ionise. A site has no value where none of that sort was converged, and may have none where its search suggests a lower one, so those that have one needn't be typical. Nor has it one in a method in which the hop is shallow, with a filled level at its start or a counted saddle over the conduction edge or within 0.3 eV of it. Of a site's hops that end with the same sort of bonds among anions, only the lowest counts, and none does where a lower way was left unjoined. At 14 sites of seven such defects in two compositions, r²SCAN's search was repeated with about twice the starts and paths. Two, of F and Cl in an O's place, found lower starts and hadn't ended. Of the others' 14 lowest barriers, eight stayed within 0.05 eV, and six fell, by 3 to 23%, so a lower hop is often missed. Converged again in cells four times as large, in r²SCAN at the lower cutoff, 13 barriers moved by 0.06 eV (root mean square; 4% of their mean), and one of them by about 20%. Another, which moves 26 atoms, didn't converge there. At the same structures, 94 r²SCAN barriers, none of them O₂'s, differed in VASP by 0.05 eV (root mean square; 4% of their mean), and the oxide ion's by 9%. Against the RPA at the same structures, 131 barriers of F, Cl, N₂ and the oxide ion differed by 8% in r²SCAN, 4% in HSE06, 5% in DD-PBE0 and 14% in HISS (root mean squares, over their mean of 1.3 eV). These defects' prefactors weren't tested, and nor was the harmonic approximation. We know of no measured barrier or rate that is surely this defect's, so these values are unchecked."], "members": [{"member": "cell 1, site 129 (In3Zn)", "note": "Its own metals are In2Zn.", "r²SCAN": 1.38, "HISS": 1.21}, {"member": "cell 1, site 89 (InZn3)", "note": "Its own metals are InZn2. It starts from a lower form than the first search's, into which it settled.", "r²SCAN": 1.53, "HSE06": 1.42, "DD-PBE0": 1.42, "HISS": 1.29, "HSE06, relaxed": 1.42}, {"member": "cell 2, site 141 (InZn3)", "note": "It starts from a lower form than the first search's, into which it settled.", "r²SCAN": 1.47, "HSE06": 1.69, "DD-PBE0": 1.69, "HISS": 1.78, "HSE06, relaxed": 1.71}, {"member": "cell 3, site 134 (InZn3)", "note": "Its own metals are InZn2. It starts from a lower form than the first search's, into which it settled.", "r²SCAN": 1.65, "HSE06": 1.89, "DD-PBE0": 1.91, "HISS": 2.3, "HSE06, relaxed": 1.9}, {"member": "cell 3, site 77 (In2Zn2)", "note": "Its own metals are InZn2.", "r²SCAN": 1.94, "HSE06": 1.98, "DD-PBE0": 1.99, "HISS": 2.05, "HSE06, relaxed": 1.98}, {"member": "cell 4, site 100 (InZn3)", "note": "Its own metals are InZn2.", "r²SCAN": 0.92, "HSE06": 1.05, "DD-PBE0": 1.06, "HISS": 1.22, "HSE06, relaxed": 1.06}, {"member": "cell 4, site 120 (In2Zn2)", "note": "Its own metals are In2Zn. It starts from a lower form than the first search's, into which it settled.", "r²SCAN": 1.78, "HSE06": 1.82, "DD-PBE0": 1.82, "HISS": 1.87, "HSE06, relaxed": 1.81}, {"member": "cell 5, site 138 (In3Zn)", "note": "Its own metals are In2.", "r²SCAN": 1.33, "HSE06": 1.42, "DD-PBE0": 1.42, "HISS": 1.56, "HSE06, relaxed": 1.42}, {"member": "cell 5, site 72 (Zn4)", "r²SCAN": 2.1, "DD-PBE0": 2.18, "HISS": 2.12}, {"member": "cell 6, site 104 (Zn4)", "note": "Its own metals are Zn3.", "r²SCAN": 1.68, "HSE06": 1.88, "DD-PBE0": 1.89, "HISS": 2.17, "HSE06, relaxed": 1.88}, {"member": "cell 6, site 146 (InZn3)", "note": "Its own metals are InZn2. It starts from a lower form than the first search's, into which it settled.", "HSE06": 0.57, "DD-PBE0": 0.57, "HISS": 0.68, "HSE06, relaxed": 0.58}, {"member": "cell 7, site 129 (InZn3)", "r²SCAN": 2.14, "HSE06": 2.29, "DD-PBE0": 2.29, "HISS": 2.47, "HSE06, relaxed": 2.28}]}, {"quantity": "the formation energy at charge −1, in eV", "methods_and_checks": ["Plane-wave PAW DFT in our DFT code, in periodic amorphous cells of about 72 metal atoms that a learned potential quenched and r²SCAN relaxed. r²SCAN found the structures, and the hybrids are single points there. DD-PBE0 has 1/ε∞ of exact exchange, and HISS is a double range-separated hybrid. Each site is an O that was chosen at random, apart from its cell's others. \"HSE06, relaxed\" is no single point, but has each structure converged again in HSE06. At each charge DFT relaxed starting structures about the site. Where a first round of those gave a form of the wanted sort, with an even number of electrons, a learned potential proposed more. The lowest form of that sort was taken, which needn't be the lowest in the cell. Where hops were searched, it then settled, step by step, into any lower minimum that it reaches with its charge kept, either over less than 0.2 eV or, if that minimum is no hop away, by a way no higher than its lowest hop. The film wasn't annealed about it. At +1 it's the ion F⁻ at the chosen O's site, or within 2.5 Å of it. At −1, r²SCAN searched for a form that traps two further electrons on metals, of which one lies within 4.2 Å of that site or of the ion. Where there is none, or the level (+1/−1) lies over the conduction edge, it's a shallow donor as far as this search shows, and any such trap is at most metastable. Its starts had the ion at or beside its site, so that form and level are for an ion that has had no time to diffuse away. Parting into a neutral vacancy and a distant ion is often lower, and is estimated apart, where both were calculated. That adds the vacancy's formation energy to that of the added ion that is its cell's lowest in r²SCAN, with no interaction or barrier. Charge 0 wasn't searched, since all three traps of one electron that we tested gave it to the band in a larger cell. A formation energy has the Fermi level at the same method's conduction edge, counts F from ½F₂ and O from ½O₂ at rest, and has Kumagai and Oba's correction for a charge's images. A level (q/q′) is the Fermi level at which those charges' lowest forms tie. Unless they say otherwise, levels are counted from the same method's conduction edge in the perfect cell, with its atoms at rest, so a positive one is in the band. The valence edge is that cell's highest filled level, and a level under it means that the holes would rather be in the band. Two charges' forms may lie at different places, and what is calculated from both then includes the energy of that move. A site that has no such form, as one that traps nothing, has no value. At 30 sites of ten such defects in three compositions, r²SCAN's search was repeated with up to twice the starts and other random shakes. Of their 55 forms, 51 kept their energy within 0.05 eV. The other four differed by 0.3 to 0.5 eV (20 to 35% of r²SCAN's mean gap), two each way, so a search can miss a lower form. The two that fell were among the five traps beside F or Cl, so the level (+1/−1) may well be too high, there by 0.15 eV. In cells four times as large, relaxed again in r²SCAN at the lower cutoff and with no new search, 55 formation energies moved by 0.13 eV, and 39 levels by 0.12 (root mean squares; both about 9% of that gap). Those of charged added O, of two holes and of two trapped electrons moved by up to 0.5. At the same structures, 16 r²SCAN levels differed in VASP by 0.04 eV, and 47 formation energies by 0.08 (root mean squares; 3 and 6% of that gap). From each method's conduction edge, 27 two-electron levels of added O, and of N, F or Cl in an O's place, lay on average 0.60 eV higher in r²SCAN than in the RPA with G₀W₀'s edge, and 0.42 higher in HSE06 (20 and 14% of G₀W₀'s gap). DD-PBE0's and HISS's differed from the RPA's by 2 and 4% of it (root mean squares). No energy or level of this defect in an amorphous film was compared with a measurement, so those and their trends with composition are unchecked. In crystals, the enthalpies of making ZnF₂ and GaF₃ from their metals' oxides and F₂, with O₂ given off, were compared with measured ones, at 298 K and with r²SCAN's harmonic modes. HSE06's were 2.5% off (0.05 eV for each F; a root mean square), within our bar of 0.2 eV, r²SCAN's and DD-PBE0's 3%, and HISS's 6%. In crystalline In₂O₃ and ZnO, r²SCAN's search found no form that traps further electrons. That agrees with measured films of In₂O₃ and (Mg,Zn)O, in which F is a shallow donor, though most of their F gives no carrier. HSE06's gap of amorphous InGaZnO₄ is 21% under measured ones, and DD-PBE0's and HISS's are 8 to 9% over."], "members": [{"member": "cell 1, site 89 (InZn3)", "note": "One of its forms is shallow in r²SCAN.", "DD-PBE0": 0.56, "HISS": 0.81, "HSE06, relaxed": 0.8}, {"member": "cell 2, site 130 (InZn3)", "note": "One of its forms is shallow in r²SCAN.", "HSE06": 2.05, "HISS": 1.69, "HSE06, relaxed": 2.02}, {"member": "cell 3, site 134 (InZn3)", "note": "Its own metals are Zn3. One of its forms is shallow in r²SCAN.", "HSE06": 0.35, "DD-PBE0": 0.05, "HISS": 0.23, "HSE06, relaxed": 0.31}, {"member": "cell 4, site 100 (InZn3)", "note": "Its own metals are InZn2. One of its forms is shallow in r²SCAN.", "HSE06": 2.63, "DD-PBE0": 2.33, "HISS": 2.51, "HSE06, relaxed": 2.58}, {"member": "cell 4, site 120 (In2Zn2)", "note": "One of its forms is shallow in r²SCAN.", "HSE06": 0.84, "DD-PBE0": 0.54, "HISS": 0.68, "HSE06, relaxed": 0.8}, {"member": "cell 5, site 138 (In3Zn)", "note": "Its own metals are In3. One of its forms is shallow in r²SCAN.", "DD-PBE0": 1.86, "HISS": 1.91, "HSE06, relaxed": 2.1}, {"member": "cell 6, site 104 (Zn4)", "note": "Its own metals are Zn3. One of its forms is shallow in r²SCAN.", "HSE06": 1.09, "DD-PBE0": 0.79, "HISS": 0.98, "HSE06, relaxed": 1.07}, {"member": "cell 6, site 146 (InZn3)", "note": "One of its forms is shallow in r²SCAN.", "HSE06": 0.62, "DD-PBE0": 0.32, "HISS": 0.55, "HSE06, relaxed": 0.57}, {"member": "cell 7, site 129 (InZn3)", "note": "One of its forms is shallow in r²SCAN.", "HSE06": 1.91, "DD-PBE0": 1.6, "HISS": 1.78, "HSE06, relaxed": 1.88}]}, {"quantity": "the barrier of the lowest hop found at charge +1 (F changes places with an O), in eV", "methods_and_checks": ["Plane-wave PAW DFT in our DFT code, in periodic amorphous cells of about 72 metal atoms that a learned potential quenched and r²SCAN relaxed. r²SCAN found the structures, and the hybrids are single points there. DD-PBE0 has 1/ε∞ of exact exchange, and HISS is a double range-separated hybrid. Each site is an O that was chosen at random, apart from its cell's others. \"HSE06, relaxed\" is no single point, but has each structure converged again in HSE06. At each charge DFT relaxed starting structures about the site. Where a first round of those gave a form of the wanted sort, with an even number of electrons, a learned potential proposed more. The lowest form of that sort was taken, which needn't be the lowest in the cell. Where hops were searched, it then settled, step by step, into any lower minimum that it reaches with its charge kept, either over less than 0.2 eV or, if that minimum is no hop away, by a way no higher than its lowest hop. The film wasn't annealed about it. At +1 it's the ion F⁻ at the chosen O's site, or within 2.5 Å of it. At −1, r²SCAN searched for a form that traps two further electrons on metals, of which one lies within 4.2 Å of that site or of the ion. Where there is none, or the level (+1/−1) lies over the conduction edge, it's a shallow donor as far as this search shows, and any such trap is at most metastable. Its starts had the ion at or beside its site, so that form and level are for an ion that has had no time to diffuse away. Parting into a neutral vacancy and a distant ion is often lower, and is estimated apart, where both were calculated. That adds the vacancy's formation energy to that of the added ion that is its cell's lowest in r²SCAN, with no interaction or barrier. Charge 0 wasn't searched, since all three traps of one electron that we tested gave it to the band in a larger cell. A hop moves the defect by over 1.5 Å, or changes which anions are bonded to each other. It keeps its charge all the way, and in r²SCAN has a barrier back of at least 0.15 eV. Ways on which the charge leaves for a band weren't aimed at, and don't count. A move of under 2.5 Å counts only if the ion both loses a metal and gains one. Changing places with an O was hardly searched. A hop may only cross the void that it's in, and leaving that can take several times as much, so the lowest doesn't show how mobile it is. Its hops were aimed at places between the film's atoms. Most leave its own site vacant, though an O may move in. Those by way of a second vacancy, which may be far lower, weren't searched. A hop's barrier is r²SCAN's highest saddle over the start, with no zero-point energy or correction for images. Where it has several, those within 0.1 eV of that one were tested too, and some lower ones, as where its prefactor is large. Its rate adds the waiting time over any of them that lengthens the wait by a quarter or more in some method. An untested one may still be the slowest. A rate is along that one way, and counts no time in any minimum but the start. A hop's end may fall further. A single hop may be undone, so these aren't the activation energies of diffusion. A hop is a site's lowest of its sort in r²SCAN, even where the defect would sooner ionise. A site has no value where none of that sort was converged, and may have none where its search suggests a lower one, so those that have one needn't be typical. Nor has it one in a method in which the hop is shallow, with a filled level at its start or a counted saddle over the conduction edge or within 0.3 eV of it. Of a site's hops that end with the same sort of bonds among anions, only the lowest counts, and none does where a lower way was left unjoined. At 14 sites of seven such defects in two compositions, r²SCAN's search was repeated with about twice the starts and paths. Two, of F and Cl in an O's place, found lower starts and hadn't ended. Of the others' 14 lowest barriers, eight stayed within 0.05 eV, and six fell, by 3 to 23%, so a lower hop is often missed. Converged again in cells four times as large, in r²SCAN at the lower cutoff, 13 barriers moved by 0.06 eV (root mean square; 4% of their mean), and one of them by about 20%. Another, which moves 26 atoms, didn't converge there. At the same structures, 94 r²SCAN barriers, none of them O₂'s, differed in VASP by 0.05 eV (root mean square; 4% of their mean), and the oxide ion's by 9%. Against the RPA at the same structures, 131 barriers of F, Cl, N₂ and the oxide ion differed by 8% in r²SCAN, 4% in HSE06, 5% in DD-PBE0 and 14% in HISS (root mean squares, over their mean of 1.3 eV). These defects' prefactors weren't tested, and nor was the harmonic approximation. We know of no measured barrier or rate that is surely this defect's, so these values are unchecked."], "members": [{"member": "cell 2, site 130 (InZn3)", "note": "Its own metals are InZn2. It starts from a lower form than the first search's, into which it settled.", "r²SCAN": 1.85, "HSE06": 1.96, "DD-PBE0": 1.96, "HSE06, relaxed": 1.96}, {"member": "cell 7, site 131 (InZn3)", "note": "Its own metals are InZn2.", "r²SCAN": 1.56, "HSE06": 1.59, "DD-PBE0": 1.59, "HISS": 1.65, "HSE06, relaxed": 1.59}]}]}